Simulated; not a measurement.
{"formula": "NdPS4", "space_group": "I4_1/acd", "property": "electric field gradients and quadrupole couplings", "method": {"name": "r²SCAN", "program": "our DFT code", "known_error": "In our tests on 74 crystals, 83 quadrupole couplings of various elements lay typically 10% from the measured ones, and within 25% four times in five, though small ones can be far off."}, "notes": ["The gradients are for atoms at rest. Vzz is the tensor's principal value of largest size. A coupling is the size of eQVzz/h, for the isotope's tabulated quadrupole moment Q (Stone, IAEA, INDC(NDS)-0833, 2021). A site's number counts its element's sites in the structure's order.", "Any hyperfine field from the 4f moments of Nd is left out.", "The remaining notes are on the crystal's structure and ground state.", "Nd is calculated as trivalent, with its 4f electrons held in the core, so their moment and levels are left out. Its PAW file is pslibrary's, regenerated with an added f projector that was set by agreement with VASP.", "The gap in r²SCAN is usually too narrow, but the 4f levels that are left out, above all Pr's and Tb's, can really lie inside a wide gap, and make the real one narrower still."], "caution": "The crystal's structure or ground state is in some doubt; see the notes after the results.", "structure": {"origin_choice": 2, "cell": {"a": 10.957, "c": 19.442}, "sites": [["Nd", "8a", 0, 0.25, 0.375], ["Nd", "8b", 0, 0.25, 0.125], ["P", "16e", 0.0375, 0, 0.25], ["S", "32g", 0.0669, 0.002, 0.8368], ["S", "32g", 0.0925, 0.1131, 0.0019]], "relaxed_in": "r²SCAN", "starting_structure": "a measured one from the Crystallography Open Database"}, "values": {"sites": {"Nd1": {"Vzz_1e21_V_per_m2": null}, "Nd2": {"Vzz_1e21_V_per_m2": null}, "P": {"Vzz_1e21_V_per_m2": -0.31, "asymmetry": 0.79}, "S1": {"Vzz_1e21_V_per_m2": 16.5, "asymmetry": 0.3, "Vzz_axis": "towards a neighbouring P", "isotope": "33S", "quadrupole_coupling_size_MHz": 27.6, "highest_NQR_line_MHz": 14.0}, "S2": {"Vzz_1e21_V_per_m2": 17.3, "asymmetry": 0.13, "Vzz_axis": "at right angles to c (towards a neighbouring P)", "isotope": "33S", "quadrupole_coupling_size_MHz": 29.0, "highest_NQR_line_MHz": 14.6}}}, "ground_state": {"method": "r²SCAN", "program": "our DFT code", "energy_above_hull_meV_per_atom": 0, "magnetic_order_without_4f_moments": "none"}, "notes_on_the_results": {"notes": ["In 10²¹ V/m², Vzz comes out as +2.5 (asymmetry 0.00) at Nd1 and +4.16 (asymmetry 0.48) at Nd2. That isn't given as a value, since the 4f electrons are frozen as a round shell, which leaves out their own gradient.", "By Löwdin's projections, S1's p orbital along the axis of Vzz holds 1.20 electrons, and the two across it 1.69 each on average; S2's p orbital along the axis of Vzz holds 1.19 electrons, and the two across it 1.70 each on average. These counts move charge from anions to cations, so they compare only between sites with like neighbours, and to about 0.03 electron. In our tests such counts followed large changes of a gradient, but not always those of about 10%.", "The remaining notes are on the crystal's structure and ground state.", "Learned potentials relaxed some other structures of this formula and put them higher, and DFT didn't calculate them, so one may still be lower."]}, "run_times": {"this_property": ["Our DFT code, r²SCAN single point with electric field gradients (48 atoms, 32 k-points): 17 s on 16 vCPUs (AMD EPYC).", "Our DFT code, r²SCAN single point (48 atoms, 32 k-points): 31 s on 16 vCPUs (AMD EPYC).", "Together these used 13 vCPU-minutes."]}}